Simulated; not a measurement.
{"material": "amorphous Al₆₉Ba₁₇Hf₁₄ oxide", "nominal_atomic_percent": {"Al": 27.77, "Ba": 6.84, "Hf": 5.63, "O": 59.76}, "how_its_cells_were_made": "The learned potential PET-MAD-S 1.6 cooled 6 melts of about 101 atoms (starting temperature 3300 to 3700 K) at 72 to 82 K/ps, with its pressure corrected to DFT's, to 45% of their starting temperature, and then to 300 K in a few ps. VASP, in r²SCAN+rVV10 without spin, then relaxed each glass's atoms and volume at 0 K. Springs kept the hot anions from pairing. So fast a quench leaves more disorder than a real glass has, and the composition may really crystallise or unmix.", "cell": "Number 4 of 6. One cell's values scatter about the glass's.", "atoms_in_the_cell": {"Al": 28, "Ba": 7, "Hf": 6, "O": 61}, "structure": {"method": "A learned potential's quench, last relaxed in r²SCAN+rVV10 by our DFT code.", "cubic_cell_side_angstrom": 11.225, "positions_angstrom": {"Al": [[6.61, 7.09, 6.7], [8.49, 6.47, 1.25], [2.62, 7.25, 9.09], [6.56, 10.78, 8.46], [9.58, 4.1, 9.42], [4.26, 8.06, 3.54], [6.3, 0.54, 5.88], [3.87, 9.07, 6.68], [10.52, 3.66, 6.55], [2.2, 9.7, 4.16], [9.24, 4.92, 3.73], [3.47, 3.66, 3.56], [4.85, 3.26, 5.99], [10.49, 3.93, 0.92], [0.09, 9.5, 5.64], [0.47, 3.1, 3.58], [4.84, 2.03, 8.53], [2.73, 9.95, 1.53], [1.88, 10.55, 7.81], [0.63, 5.9, 10.06], [6.46, 4.6, 8.4], [3.89, 10.68, 10.06], [5.53, 8.12, 8.91], [9.77, 6.82, 6.13], [4.26, 0.68, 3.65], [7.65, 7.45, 3.93], [8.4, 10.24, 5.48], [7.53, 3.27, 5.66]], "Ba": [[1.83, 2.95, 9.28], [0.46, 7.39, 2.1], [5.38, 7.47, 0.71], [6.52, 1.93, 0.31], [9.8, 0.7, 8.14], [10.61, 0.09, 2.38], [1.75, 5.9, 6.1]], "Hf": [[8.43, 6.83, 9.27], [6.71, 10.55, 3.07], [8.51, 9.67, 10.96], [0.37, 9.45, 10.12], [5.8, 5.16, 3.59], [1.92, 1.57, 5.91]], "O": [[8.03, 9.09, 4.23], [5.71, 8.83, 2.95], [0.51, 9.3, 3.85], [2.69, 8.06, 7.55], [5.21, 9.9, 9.16], [0.63, 4.78, 0.17], [5.15, 10.93, 4.82], [1.91, 5.61, 8.86], [3.55, 2.09, 4.49], [9.09, 8.11, 1.25], [3.77, 2.63, 7.22], [10.19, 5.79, 9.62], [0.28, 9.8, 8.14], [10.63, 3.19, 8.39], [9.36, 3.33, 10.97], [9.15, 6.56, 4.43], [9.72, 8.38, 9.82], [7.67, 6.11, 11.01], [2.83, 8.53, 2.59], [4.06, 10.07, 0.46], [9.61, 5.22, 1.97], [7.67, 0.34, 4.58], [1.08, 3.3, 6.33], [10.96, 2.7, 2.04], [5.45, 8.35, 7.1], [10.18, 10.74, 10.81], [6.26, 6.39, 8.34], [8.14, 4.72, 8.7], [4.89, 3.77, 2.51], [6.12, 2.22, 5.31], [10.43, 5.38, 6.75], [2.85, 10.99, 3.06], [10.5, 4.03, 4.48], [1.86, 4.16, 3.37], [2.24, 10.3, 9.59], [3.45, 8.62, 5.0], [1.29, 1.01, 7.72], [4.44, 6.44, 2.99], [1.11, 9.8, 0.89], [4.18, 1.19, 9.9], [7.32, 10.43, 6.86], [5.48, 0.77, 2.42], [8.34, 7.33, 7.07], [6.41, 6.74, 5.01], [7.67, 4.2, 4.15], [6.0, 1.05, 7.66], [6.3, 4.21, 6.68], [5.58, 3.43, 9.3], [4.19, 7.4, 9.78], [4.28, 4.55, 4.94], [8.99, 2.73, 6.36], [1.26, 7.55, 10.32], [7.23, 6.4, 2.53], [7.1, 8.4, 9.81], [7.66, 11.15, 9.76], [10.0, 10.57, 5.85], [3.56, 10.69, 7.23], [1.6, 10.48, 5.75], [7.85, 10.69, 1.44], [11.14, 7.83, 6.01], [0.74, 1.54, 4.33]]}}, "density": {"method": "The volume that VASP's r²SCAN+rVV10 gave after the learned potential's quench.", "known_error": "It was 4% from the measured density (root mean square) in 45 oxide glasses and dense films.", "g_per_cm3": 4.42}, "thermal_conductivity": {"method": "Calculated by the harmonic theory of Allen and Feldman, in r²SCAN+rVV10 without spin, by our plane-wave PAW DFT code. That relaxed the cell's atoms again at its volume, to 0.003 eV/Å, and found its force constants by perturbation theory, at 500 eV and Γ. They were interpolated to 4×4×4 wavevectors, with the long-ranged forces of the Born charges. A mode's diffusivity sums its couplings to the others by the heat flux, and we gave that sum's delta function a Gaussian's standard deviation of 1.3 meV, which is four spacings of the lower half of the modes. The modes have Bose–Einstein statistics, and the structure is frozen at every temperature. Anharmonicity, the long free paths of sound waves, any electrons' heat and a film's interfaces are left out.", "known_error": "It usually reads low, and it failed its check on films. For about 55 bulk oxide glasses at room temperature, it gave a median 0.8 of the measured value, and 0.65 to 1.1 for eight in ten. About a quarter of those were measured as diffusivities, which we multiplied by our own heat capacities. For 19 oxide and nitride films the median was 0.8 too, but that range was 0.5 to 1.6, and it predicted the changes between one laboratory's films no better than assuming none. In–Zn and In–Ga–Zn oxides read 0.45 to 0.75, and no oxide of Hf or Zr could be checked. Other temperatures are nearly unchecked, and the cold values can be much lower still, as Si₃N₄'s was at 100 K.", "cautions": ["Some of these results are doubtful; see the notes after them."], "at_300_k_w_per_m_k": 0.757, "along_x_y_and_z_at_300_k_w_per_m_k": [0.798, 0.695, 0.779], "by_temperature_w_per_m_k": {"100 K": 0.351, "150 K": 0.501, "200 K": 0.612, "250 K": 0.696, "300 K": 0.757, "400 K": 0.838, "500 K": 0.885, "600 K": 0.915}, "notes_on_the_results": {"cautions": ["In this cell, some interpolated modes away from Γ are imaginary, and are left out."]}}, "dielectric_response": {"method": "Perturbation theory in r²SCAN+rVV10 by our DFT code, on a shifted 2×2×2 mesh, with the ions' part from the harmonic modes at Γ. One soft mode can dominate that part in a cell.", "known_error": "These weren't themselves checked against measurements. In 356 oxide cells both constants were a median 2% above those of a method in VASP, whose static constant erred by about 25% against measured oxides. That one was 1.6 to 1.8 times too high for five of nine films with much La or Zr, and only 0.4 to 0.6 of the four highest measured constants, those of Nb₂O₅, SrTa₂O₆, LaLuO₃ and a bismuth borate.", "electronic_dielectric_constant": 2.94, "static_dielectric_constant": 11.0, "mean_born_charges_e": {"Al": 2.62, "Ba": 2.65, "Hf": 4.35, "O": -1.94}}, "run_times": ["r²SCAN+rVV10 relaxation, perturbation theory with a field and Allen–Feldman sums in our DFT code (102 atoms): 514 s on 16 vCPUs (AMD EPYC)."]}